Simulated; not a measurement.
{"formula": "Ca4GdO(BO3)3", "space_group": "Cm", "property": "relaxed structure and ground state", "method": {"name": "PBEsol", "program": "dft", "in_general": "The crystal is relaxed with density functional theory in a plane-wave PAW code, using PBEsol, a GGA functional, with spin. DFT starts from a learned potential's guess (PET-MAD or PET-OMat) where that lies near the starting structure, and from the starting structure too where the guess goes far. A few collinear magnetic orders are tried wherever a moment survives, and the relaxation keeps the starting symmetry unless such an order lowers it. All this is at 0 K, for perfectly ordered crystals, without zero-point energy, spin–orbit coupling, a Hubbard U or long-range dispersion forces."}, "structure": {"cell": {"a": 8.044, "b": 15.937, "c": 3.533, "beta": 101.22}, "sites": [["Ca", "4b", 0, 0.1126, 0], ["Ca", "4b", 0.1226, 0.3175, 0.3304], ["Gd", "2a", 0.3588, 0, 0.6729], ["B", "2a", 0.7335, 0, 0.3734], ["B", "4b", 0.3089, 0.1945, 0.7554], ["O", "2a", 0.1855, 0, 0.0931], ["O", "2a", 0.5581, 0, 0.276], ["O", "4b", 0.1505, 0.1719, 0.556], ["O", "4b", 0.3201, 0.4248, 0.4218], ["O", "4b", 0.3273, 0.2696, 0.9517], ["O", "4b", 0.4477, 0.1425, 0.754]], "relaxed_in": "PBEsol", "starting_structure": "a measured one from the Crystallography Open Database", "before_relaxation": {"space_group": "Cm", "cell": {"a": 8.078, "b": 15.981, "c": 3.552, "beta": 101.26}, "sites": [["Ca", "4b", 0, 0.1127, 0], ["Ca", "4b", 0.1203, 0.3184, 0.3258], ["Gd", "2a", 0.3585, 0, 0.6737], ["B", "2a", 0.7347, 0, 0.3748], ["B", "4b", 0.3076, 0.1944, 0.7556], ["O", "2a", 0.1844, 0, 0.0949], ["O", "2a", 0.5609, 0, 0.2824], ["O", "4b", 0.151, 0.1724, 0.5591], ["O", "4b", 0.3196, 0.4254, 0.4227], ["O", "4b", 0.3275, 0.2684, 0.951], ["O", "4b", 0.4447, 0.143, 0.7518]]}}, "values": {"volume_Å3_per_atom": 12.34, "density_g_per_cm3": 3.81, "formation_energy_eV_per_atom": -3.045, "band_gap_eV": 3.57, "least_direct_gap_eV": 3.57, "magnetic_order": "antiferromagnetic", "net_spin_moment_μB_per_formula_unit": 0.0, "largest_atomic_spin_moment_μB": 6.76}, "measured": ["Measured at an unlisted temperature: a = 8.078 Å, b = 15.981 Å, c = 3.552 Å and β = 101.26° (Mougel et al., Journal of Materials Chemistry, 1998; COD 7209446). The relaxed volume is 1.2% smaller. In the measured cell, the relaxed fractional coordinates put every atom within 0.04 Å of its measured place."], "notes_on_the_results": {"notes": ["Relaxed Ca₄GdO(BO₃)₃: space group Cm, 18 atoms in the primitive cell, 12.34 Å³ per atom, 3.81 g/cm³", "Neighbours: Ca1 has 6 O at 2.30 to 2.36 Å [CaO₆ octahedron, angles 80 to 101°]. Ca2 has 7 O at 2.31 to 2.85 Å [1 more O at 2.95 Å]. Gd has 6 O at 2.23 to 2.40 Å [GdO₆ octahedron, angles 76 to 104°; 2 more O at 3.20 Å]. B1 and B2 have 3 O at 1.38 to 1.39 Å. O1 has 2 Gd at 2.23 and 2.24 Å and 2 Ca at 2.32 Å. O2 has 1 B at 1.39 Å and 2 Gd at 2.33 and 2.40 Å. O3 and O4 have 1 B at 1.38 Å and 3 Ca at 2.30 to 2.45 Å. O5 has 1 B at 1.38 Å and 4 Ca at 2.32 to 2.85 Å. O6 has 1 B at 1.39 Å, 2 Ca at 2.33 Å and 1 Gd at 2.38 Å. The shortest Ca–B distance is 2.73 Å, Ca–Ca 3.53 Å, Gd–Gd 3.53 Å and Ca–Gd 3.77 Å.", "Formation energy: −3.045 eV per atom, from fcc Ca (space group Fm-3m), hcp Gd (space group P6_3/mmc, antiferromagnetic in PBEsol, unlike the real metal), α-rhombohedral B (space group R-3m) and O₂ molecules.", "Magnetism: antiferromagnetic, with no net moment. Spins are opposed in all of the Gd–Gd pairs at 3.53 Å. The spins form alternating (1 1 −1) layers, 3.4 Å apart. The moments within atomic spheres, whose radii are about 0.4 of each atom's shortest bond and so grow with it, are Gd ±6.76 μB.", "This is the lowest state found from seven collinear starts. On the structure relaxed from parallel spins, rougher runs with fewer k-points give the states these energies in meV per Gd, by the share of Gd–Gd pairs that are opposed: this order (all at 3.53 Å, all at 8.04 Å and half at 8.93 Å), −4.0; all at 3.53 Å, none at 8.04 Å and all at 8.93 Å, −4.0; all at 3.53 Å, none at 8.04 Å and none at 8.93 Å, −4.0; half at 3.53 Å, all at 8.04 Å and half at 8.93 Å, −2.0; parallel, 0. With the full k-points, and relaxed only where that promised a gain, this state lies 4.0 meV per Gd below parallel spins. Relaxing this order promised next to no gain, so its structure is the one to which the parallel start relaxed. The list leaves out further states, from 0.0 up.", "Band gap (PBEsol): 3.57 eV, direct. That is in the zone of the magnetic cell, which is twice as large as the crystal's primitive cell and folds its bands."]}, "run_times": {"this_calculation": ["PBEsol single point, 7 runs (spin-polarised): from 16 s to 47 s (both of those: 36 atoms, 16 k-points, light settings) on 4 vCPUs, summing to 4.1 min.", "PBEsol single point, 5 runs (spin-polarised): from 7 s (36 atoms, 18 k-points, light settings) to 90 s (36 atoms, 96 k-points) on 16 vCPUs, summing to 2.9 min.", "PBEsol relaxation (18 atoms, 48 k-points, spin-polarised, 8 steps): 33 s on 16 vCPUs (AMD EPYC).", "PBEsol single point with band energies, 2 runs (36 atoms, 96 k-points, spin-polarised): 99 s (bands at 29 k-points) and 2.5 min (bands at 116 k-points) on 16 vCPUs (AMD EPYC).", "Together these used 2.3 vCPU-hours."]}}